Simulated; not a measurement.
{"formula": "CsZn2(BO3)F2", "space_group": "R32", "property": "effective masses", "method": {"name": "r²SCAN without spin–orbit coupling or phonons, as the bare bands' conductivity masses, averaged over each edge's carriers at 300 K", "program": "The DFT code and BoltzTraP2 26.3.1", "known_error": "In our tests against HSE06 with spin–orbit coupling, r²SCAN's mean masses were 8% off for the electrons of 12 semiconductors and 13% off for the holes of nine, which were mostly too light."}, "notes": ["A carrier's mass is the harmonic mean over directions.", "The distance to the next band is the least at one k-point, among the states within 0.1 eV of the edge.", "Values are capped at 50 mₑ. A heavier mass is only rough, and the interpolation's noise can make it far too light.", "Coordinates of k are in the reciprocal axes of the conventional cell.", "The remaining notes are on the crystal's structure and ground state.", "The gap in r²SCAN is typically 20 to 30% too narrow, by our tests."], "values": {"electron_mass_mₑ": 0.54, "electron_masses_by_direction_mₑ": {"in the ab plane": 0.53, "along c": 0.57}, "electron_density_of_states_mass_mₑ": 0.53, "effective_density_of_conduction_states_at_300_K_per_cm3": 9.8e+18, "conduction_bottom_at": "Γ", "distance_to_the_next_conduction_band_eV": 3.3, "hole_mass_mₑ": 2.2, "hole_masses_by_direction_mₑ": {"in the ab plane": 1.5, "along c": "over 50"}, "hole_density_of_states_mass_mₑ": 6.5, "effective_density_of_valence_states_at_300_K_per_cm3": 4.2e+20, "valence_top_at": "near k = (0.33, 0.33, 0)", "distance_to_the_next_valence_band_eV": 0.54}, "structure": {"cell": {"a": 4.964, "c": 22.202}, "sites": [["Cs", "3a", 0, 0, 0], ["Zn", "6c", 0, 0, 0.199], ["B", "3b", 0, 0, 0.5], ["O", "9e", 0.2765, 0, 0.5], ["F", "6c", 0, 0, 0.2834]], "relaxed_in": "r²SCAN", "starting_structure": "a calculated one from the Open Quantum Materials Database"}, "ground_state": {"method": "r²SCAN", "program": "dft", "energy_above_hull_meV_per_atom": 14, "magnetic_order": "none"}, "notes_on_the_results": {"notes": ["Holes, whose edge lies at a point near k = (0.33, 0.33, 0): 1.47 mₑ in the ab plane and 5500 along c, with a harmonic mean of 2.20. Their density-of-states mass, with all bands and valleys, is 6.53 mₑ. At the edge's own wavevector, the next band lies 0.72 eV lower. Among the states within 0.1 eV of the edge, that vertical distance falls to about 0.54 eV."]}, "run_times": {"this_property": ["r²SCAN single point with band energies, 2 runs (9 atoms, 64 k-points): 9 s (bands at 1 k-point) and 12 s (bands at 42 k-points) on 4 vCPUs (Intel Xeon).", "r²SCAN single point with band energies, 4 runs (9 atoms, 64 k-points): from 13 s (bands at 259 k-points) to 23 s (bands at 320 k-points) on 16 vCPUs (Intel Xeon), summing to 63 s.", "BoltzTraP2, band interpolation and Boltzmann transport (9 atoms, 3 bands, 445 irreducible k-points): 5 s on 4 vCPUs (Intel Xeon).", "Together these used 19 vCPU-minutes."]}}